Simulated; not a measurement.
{"material": "amorphous SiO₂/largely crystalline HfO₂ with an oxide layer of 75% Ta and 25% Ce", "family": "dipole layers between amorphous silica and largely crystalline hafnia", "design": {"dopant": "Ce", "codopant": "Ta", "share": 75}, "added_cations_1e14_per_cm2": {"Ce": 1.81, "Ta": 5.44}, "method": "Learned potentials made this structure. NEP89 quenched the two films, and PET-MAD relaxed them, and then, with every mass set to 25 u, melted the middle of the stack at 5000 K, held it at 3200 K for 4.5 ps, cooled it to 1400 K in 9 ps and then to 100 K, and relaxed it. r²SCAN at 500 eV (PAW, Γ point, dipole correction) then relaxed it for up to 12 steps, towards 0.12 eV/Å. Atoms tagged 0 stayed where the potentials put them, and those tagged 2 moved as one body. The undoped stacks' and crystalline oxides' values were calculated beforehand in the DFT code, with the same PAW files. A threshold shift is the vacuum step of a blank, which is the same stack with a layer of HfO₂, less this stack's.", "check_against_measurements": "This method missed its check: for six elements, differences between mean shifts were 0.32 V off, where 0.25 was allowed and predicting no change gives 0.44. That supports a large change's direction, and not its size. The other quantities are unchecked. No measured shift was compared for Ce.", "limits": "There is no silicon channel, gate metal or fixed charge, and the layer was put at the interface by hand. The potentials have no explicit long-range electrostatics. PET-MAD's energies favour large dipoles more than r²SCAN's do, so it probably exaggerates differences between layers. The slab's free faces can set its gap. The melt's height is fixed by an assumed volume for each oxide, which the added thickness mostly repeats.", "note": "This is one small glass. Its step scatters from glass to glass by 0.6 to 1.2 V, depending on the layer, so only the mean of many is a prediction. A state's shares are as the DFT code divides it among the atoms, and another division would give other shares.", "zero_of_the_shifts": "The blank only adds HfO₂ to HfO₂, which should shift nothing, yet its vacuum step lies 0.26 ± 0.05 V from that of the stack with no layer, for an unknown cause. So the zero of these shifts is unsure by about that much, and those from the blank were mostly more negative than the measured ones.", "threshold_shift_of_all_cells_V": {"mean": -0.377, "standard_error": 0.063, "cells": 125, "mean_from_the_stack_with_no_layer": -0.113}, "r2SCAN": {"vacuum_step_hafnia_less_silica_eV": -0.76, "slab_gap_eV": 0.894, "highest_filled_state_shares": {"O": 0.95, "Si": 0.0, "Hf": 0.05, "Ta": 0.0, "Ce": 0.0}, "lowest_empty_state_shares": {"O": 0.04, "Si": 0.0, "Hf": 0.0, "Ta": 0.0, "Ce": 0.96}, "threshold_shift_V": -0.667, "largest_force_left_eV_per_angstrom": 0.095, "dopants": {"Ce": {"effective_coordination_number": 4.28, "oxygen_bond_angstrom": 2.204, "share_of_its_oxygens_on_Si": 0.22, "share_of_its_oxygens_on_Hf": 0.22}, "Ta": {"effective_coordination_number": 4.93, "oxygen_bond_angstrom": 1.937, "share_of_its_oxygens_on_Si": 0.17, "share_of_its_oxygens_on_Hf": 0.39}}, "Si_O_Si_bridges": 45, "oxygens_on_one_Si": 6, "O_O_bonds": 0}, "structure_from_the_learned_potentials": {"cell_angstrom": [10.5, 10.5, 30.0], "elements": "O Si Si Si O O O Si O O O Si Si O Si O Si Si Si O Si O O Si O O O Si Si O O O O O Si O O Si O O Si O O O O Si O O Si O O O O Si O Si O O O Si Si O O Si O O O O O O O O O O O O O O O Hf O O O Hf O O O Hf O O Hf O Hf O O O O Hf O O O Hf O O Hf O O Hf Hf Hf O O O Hf O Hf O O O O O Hf Hf Hf Hf O O O Hf Hf O O Hf O O O Hf Hf Hf O Hf O O O O O Ta O O O O O O O O O O Ta O O O O Ta O Ta Ta Ce O Ta O Ce", "tags": "001111000001101110010001101001100011101001111100110101001111100011011110122121111112121212212111211222211221211221212212121221111222122211212221111111111111111111111111111", "positions_angstrom": [[3.377, 3.662, 6.019], [4.443, 4.417, 7.002], [6.911, 6.266, 9.179], [3.452, 1.005, 13.548], [7.282, 8.088, 12.863], [1.573, 6.288, 11.805], [4.053, 10.207, 8.467], [3.452, 9.07, 7.464], [10.32, 10.194, 5.832], [0.429, 7.787, 7.115], [9.6, 4.135, 7.33], [3.482, 8.937, 12.097], [4.74, 0.35, 9.824], [0.727, 4.237, 5.375], [7.095, 6.777, 13.757], [4.355, 1.943, 10.11], [0.842, 7.724, 11.429], [1.226, 7.245, 8.464], [0.24, 4.218, 8.449], [3.203, 4.998, 13.546], [5.361, 7.169, 6.947], [0.87, 9.965, 8.287], [9.397, 2.346, 5.341], [8.666, 8.914, 12.651], [0.718, 1.067, 10.255], [4.699, 8.564, 6.56], [8.222, 2.044, 10.711], [9.644, 3.925, 5.743], [10.428, 0.563, 8.962], [1.873, 8.901, 11.86], [8.992, 10.422, 9.383], [4.219, 6.012, 6.88], [7.773, 5.666, 7.974], [6.551, 6.678, 5.955], [1.34, 2.083, 11.359], [1.67, 0.654, 17.285], [10.007, 3.788, 9.788], [0.819, 9.331, 6.787], [4.761, 1.208, 17.262], [2.749, 7.837, 8.302], [1.814, 3.294, 6.221], [7.778, 6.739, 10.493], [2.271, 1.396, 12.47], [3.76, 9.893, 13.394], [6.401, 5.668, 12.697], [3.132, 5.851, 12.138], [6.019, 4.172, 6.61], [0.948, 5.666, 8.56], [7.883, 0.474, 10.421], [6.378, 0.305, 9.831], [9.992, 1.498, 7.709], [9.892, 8.019, 12.071], [1.41, 1.772, 5.811], [3.689, 3.484, 10.027], [2.364, 9.515, 6.336], [7.235, 5.285, 6.465], [3.914, 7.337, 12.181], [2.147, 3.165, 10.46], [0.605, 7.791, 9.841], [9.28, 3.198, 11.099], [7.249, 5.391, 11.328], [4.112, 3.984, 8.527], [5.928, 7.349, 8.475], [10.37, 1.303, 6.127], [6.32, 4.963, 10.044], [0.009, 2.738, 12.06], [1.483, 3.366, 7.819], [8.171, 10.173, 11.784], [4.238, 9.781, 10.937], [8.412, 4.378, 11.777], [3.865, 4.813, 11.049], [8.346, 4.826, 5.348], [10.384, 9.759, 19.142], [3.345, 5.416, 22.841], [10.344, 0.165, 22.838], [8.684, 1.579, 20.972], [6.843, 7.943, 22.651], [5.093, 6.839, 20.898], [3.0, 2.01, 18.894], [3.361, 8.348, 20.563], [10.338, 1.782, 18.876], [1.544, 1.6, 21.003], [3.326, 9.827, 18.99], [10.345, 3.942, 24.227], [2.702, 6.798, 15.24], [8.593, 2.648, 24.598], [8.623, 4.129, 20.766], [1.594, 1.279, 23.121], [6.924, 1.692, 19.067], [5.093, 7.901, 24.606], [3.345, 3.94, 24.224], [2.96, 1.162, 15.077], [5.096, 1.278, 23.121], [8.542, 6.229, 14.191], [1.609, 6.838, 21.016], [5.119, 4.088, 20.795], [3.343, 2.689, 22.637], [8.558, 0.328, 19.313], [5.12, 9.385, 20.718], [1.598, 5.088, 24.658], [3.344, 0.162, 22.835], [8.594, 6.534, 23.138], [1.593, 2.648, 24.591], [1.726, 5.801, 17.254], [1.528, 5.625, 19.353], [8.594, 10.345, 24.655], [10.345, 5.418, 22.845], [6.834, 8.283, 20.52], [10.343, 9.198, 24.233], [1.588, 0.369, 19.394], [1.554, 4.134, 20.821], [5.094, 2.647, 24.593], [10.337, 2.693, 22.64], [8.658, 5.61, 19.24], [5.095, 5.087, 24.656], [10.351, 8.28, 20.563], [10.335, 7.945, 22.652], [8.592, 7.902, 24.613], [4.678, 2.078, 13.399], [6.843, 2.691, 22.638], [8.96, 0.376, 17.248], [8.594, 1.281, 23.123], [6.872, 3.046, 20.523], [5.096, 6.53, 23.134], [6.846, 3.94, 24.226], [3.348, 4.62, 19.119], [1.633, 9.371, 20.858], [8.445, 5.745, 17.063], [5.214, 0.402, 19.154], [3.344, 9.196, 24.23], [6.846, 5.416, 22.843], [1.595, 10.343, 24.652], [10.332, 3.036, 20.53], [5.093, 10.343, 24.652], [1.592, 7.902, 24.605], [8.596, 5.089, 24.659], [5.131, 5.567, 19.271], [3.332, 3.101, 20.554], [6.844, 9.196, 24.232], [10.34, 4.454, 18.984], [1.594, 6.531, 23.135], [6.845, 0.163, 22.838], [3.342, 7.941, 22.649], [8.507, 6.812, 20.938], [9.21, 3.112, 16.279], [5.188, 5.958, 17.259], [9.496, 9.497, 15.943], [10.434, 0.702, 15.333], [7.156, 4.059, 14.946], [3.638, 3.749, 15.932], [4.919, 8.665, 16.906], [10.343, 6.958, 19.076], [6.866, 4.525, 19.061], [8.554, 9.355, 20.787], [4.988, 1.562, 20.851], [0.263, 4.967, 14.992], [1.384, 3.122, 16.585], [10.434, 1.805, 16.806], [6.849, 7.102, 18.826], [9.131, 9.389, 14.104], [0.526, 8.579, 16.393], [7.966, 8.443, 16.442], [8.84, 4.841, 15.537], [6.098, 6.844, 14.999], [2.036, 5.033, 15.609], [6.287, 7.467, 16.88], [5.184, 3.976, 14.31], [3.126, 7.186, 18.921], [3.115, 1.93, 16.815], [6.852, 9.706, 18.943], [2.673, 8.048, 16.911]]}, "structure_after_r2SCAN": {"cell_angstrom": [10.5, 10.5, 30.0], "elements": "O Si Si Si O O O Si O O O Si Si O Si O Si Si Si O Si O O Si O O O Si Si O O O O O Si O O Si O O Si O O O O Si O O Si O O O O Si O Si O O O Si Si O O Si O O O O O O O O O O O O O O O Hf O O O Hf O O O Hf O O Hf O Hf O O O O Hf O O O Hf O O Hf O O Hf Hf Hf O O O Hf O Hf O O O O O Hf Hf Hf Hf O O O Hf Hf O O Hf O O O Hf Hf Hf O Hf O O O O O Ta O O O O O O O O O O Ta O O O O Ta O Ta Ta Ce O Ta O Ce", "tags": "001111000001101110010001101001100011101001111100110101001111100011011110122121111112121212212111211222211221211221212212121221111222122211212221111111111111111111111111111", "positions_angstrom": [[3.377, 3.662, 6.019], [4.443, 4.417, 7.002], [6.909, 6.264, 9.178], [3.388, 1.022, 13.58], [7.233, 8.127, 12.848], [1.565, 6.301, 11.77], [4.053, 10.207, 8.467], [3.452, 9.07, 7.464], [10.32, 10.194, 5.832], [0.429, 7.787, 7.115], [9.6, 4.135, 7.33], [3.455, 8.962, 12.102], [4.737, 0.353, 9.828], [0.727, 4.237, 5.375], [7.002, 6.824, 13.745], [4.356, 1.948, 10.11], [0.82, 7.735, 11.418], [1.226, 7.245, 8.464], [0.24, 4.218, 8.449], [3.177, 5.049, 13.537], [5.361, 7.169, 6.947], [0.87, 9.965, 8.287], [9.397, 2.346, 5.341], [8.651, 8.909, 12.657], [0.709, 1.076, 10.254], [4.699, 8.564, 6.56], [8.216, 2.047, 10.721], [9.644, 3.925, 5.743], [10.428, 0.563, 8.962], [1.848, 8.912, 11.858], [8.988, 10.43, 9.381], [4.219, 6.012, 6.88], [7.773, 5.666, 7.974], [6.551, 6.678, 5.955], [1.324, 2.098, 11.353], [1.497, 0.794, 17.298], [9.993, 3.794, 9.784], [0.819, 9.331, 6.787], [4.616, 1.299, 17.235], [2.749, 7.837, 8.302], [1.814, 3.294, 6.221], [7.77, 6.741, 10.495], [2.256, 1.409, 12.458], [3.72, 9.918, 13.407], [6.352, 5.694, 12.679], [3.119, 5.881, 12.117], [6.019, 4.172, 6.61], [0.948, 5.666, 8.56], [7.887, 0.476, 10.43], [6.375, 0.305, 9.859], [9.992, 1.498, 7.709], [9.866, 8.007, 12.061], [1.41, 1.772, 5.811], [3.685, 3.486, 10.024], [2.364, 9.515, 6.336], [7.235, 5.285, 6.465], [3.9, 7.364, 12.176], [2.141, 3.169, 10.451], [0.592, 7.804, 9.83], [9.267, 3.212, 11.097], [7.231, 5.402, 11.33], [4.112, 3.984, 8.527], [5.928, 7.349, 8.475], [10.37, 1.303, 6.127], [6.315, 4.958, 10.042], [0.001, 2.762, 12.055], [1.483, 3.366, 7.819], [8.197, 10.188, 11.796], [4.217, 9.798, 10.943], [8.388, 4.384, 11.782], [3.853, 4.82, 11.048], [8.346, 4.826, 5.348], [10.198, 9.951, 19.175], [3.138, 5.667, 22.861], [10.137, 0.416, 22.858], [8.49, 1.808, 20.97], [6.636, 8.194, 22.67], [4.896, 7.072, 20.904], [2.887, 2.158, 18.893], [3.174, 8.56, 20.59], [10.167, 1.965, 18.868], [1.354, 1.82, 20.999], [3.14, 9.983, 18.987], [10.138, 4.193, 24.246], [2.585, 6.871, 15.246], [8.386, 2.899, 24.618], [8.426, 4.355, 20.786], [1.387, 1.53, 23.14], [6.716, 1.895, 19.088], [4.886, 8.152, 24.626], [3.138, 4.191, 24.243], [2.825, 1.213, 15.077], [4.889, 1.528, 23.14], [8.446, 6.27, 14.178], [1.414, 7.065, 21.028], [4.922, 4.316, 20.819], [3.136, 2.94, 22.657], [8.354, 0.525, 19.326], [4.923, 9.62, 20.743], [1.391, 5.339, 24.677], [3.137, 0.413, 22.855], [8.387, 6.785, 23.158], [1.386, 2.899, 24.611], [1.588, 5.91, 17.28], [1.324, 5.808, 19.401], [8.388, 10.596, 24.674], [10.138, 5.669, 22.865], [6.637, 8.5, 20.532], [10.136, 9.448, 24.253], [1.404, 0.548, 19.422], [1.354, 4.343, 20.847], [4.887, 2.898, 24.612], [10.13, 2.944, 22.659], [8.464, 5.806, 19.277], [4.888, 5.338, 24.676], [10.153, 8.484, 20.584], [10.128, 8.196, 22.672], [8.384, 8.153, 24.632], [4.623, 2.095, 13.449], [6.636, 2.942, 22.658], [8.822, 0.489, 17.259], [8.387, 1.532, 23.143], [6.674, 3.262, 20.543], [4.889, 6.78, 23.154], [6.639, 4.191, 24.246], [3.15, 4.802, 19.148], [1.448, 9.588, 20.882], [8.274, 5.892, 17.076], [5.015, 0.616, 19.193], [3.137, 9.447, 24.25], [6.639, 5.667, 22.862], [1.388, 10.594, 24.671], [10.134, 3.234, 20.543], [4.886, 10.594, 24.672], [1.384, 8.152, 24.624], [8.389, 5.34, 24.678], [4.924, 5.768, 19.301], [3.142, 3.298, 20.571], [6.637, 9.446, 24.252], [10.144, 4.642, 18.999], [1.387, 6.782, 23.154], [6.638, 0.414, 22.858], [3.135, 8.192, 22.669], [8.294, 7.045, 20.943], [9.053, 3.237, 16.322], [4.937, 6.173, 17.261], [9.39, 9.591, 15.962], [10.236, 0.817, 15.322], [7.023, 4.166, 14.967], [3.521, 3.821, 15.939], [4.781, 8.829, 16.812], [10.15, 7.147, 19.104], [6.662, 4.732, 19.074], [8.352, 9.58, 20.798], [4.79, 1.795, 20.881], [0.144, 5.083, 15.046], [1.248, 3.226, 16.561], [10.28, 1.914, 16.812], [6.65, 7.304, 18.81], [9.129, 9.341, 14.117], [0.428, 8.715, 16.446], [7.81, 8.578, 16.423], [8.734, 4.964, 15.589], [5.994, 6.912, 14.98], [1.913, 5.114, 15.664], [6.135, 7.61, 16.858], [5.09, 4.006, 14.325], [2.947, 7.356, 18.947], [2.969, 2.015, 16.819], [6.647, 9.909, 18.953], [2.605, 8.127, 16.929]]}, "run_times": ["melt and quench of 2 cells with the learned potential PET-MAD, 64 runs (171 atoms): 2,213 to 5,624 s each on 4 vCPUs (AMD EPYC, Intel Xeon).", "r²SCAN relaxation, 128 runs (171 atoms): 453 to 12,162 s each on 16 vCPUs (AMD EPYC, Intel Xeon).", "HSE06 single point, 4 runs (171 atoms): 829 to 1,451 s each on 16 vCPUs (Intel Xeon)."]}